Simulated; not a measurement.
{"formula": "Sc8IrAu2", "space_group": "C2/m", "property": "Mössbauer parameters", "of": {"nucleus": "193Ir"}, "method": {"name": "r²SCAN", "program": "dft", "known_error": "These runs use the DFT code's usual PAW data, as the ground state did."}, "notes": ["The hyperfine field rests on the calculated magnetic order, leaves out its orbital and dipolar parts, which can be as large, and isn't given as a value. It has hardly been tested at this nucleus, and may be several times off.", "Spin–orbit coupling is left out, which can move the gradients at and beside Ir and Au. In our tests it moved some heavy elements' by next to nothing, and Bi's in Bi₂Se₃ by over half.", "The gradients are those of the magnetic state, whose order, uneven filling of the orbitals or slight distortion can give a site a gradient or an asymmetry that the structure's symmetry forbids.", "The remaining notes are on the crystal's structure and ground state.", "r²SCAN can give a metal moments that are too large, or that the real one lacks, and can choose the wrong order."], "caution": "The crystal's structure or ground state is in some doubt; see the notes after the results.", "structure": {"cell": {"a": 16.013, "b": 4.795, "c": 6.412, "beta": 109.12}, "sites": [["Sc", "4i", 0.0938, 0, 0.4399], ["Sc", "4i", 0.162, 0, 0.9601], ["Sc", "4i", 0.3035, 0, 0.7067], ["Sc", "4i", 0.4744, 0, 0.2131], ["Ir", "2a", 0, 0, 0], ["Au", "4i", 0.3172, 0, 0.2985]], "relaxed_in": "r²SCAN", "starting_structure": "a guess, made by putting other elements into a known structure and scaling its cell"}, "values": {"sites": {"Ir": {"isomer_shift_mm_per_s": 2.37, "quadrupole_splitting_mm_per_s": -2.2, "Vzz_1e21_V_per_m2": -14.2, "asymmetry": 0.14, "Vzz_axis": "along b", "contact_hyperfine_field_T": null}}}, "ground_state": {"method": "r²SCAN", "program": "dft", "energy_above_hull_meV_per_atom": 10, "magnetic_order": "ferromagnetic", "kind_of_order_is_decided_in_this_method": false}, "notes_on_the_results": {"notes": ["The parameters are for atoms at rest. Velocities are for the γ ray of 73 keV. The splitting has the sign of eQVzz, for the ground level's tabulated quadrupole moment Q of +751 mb (Stone, IAEA, INDC(NDS)-0833, 2021).", "At Ir the calculation gives a contact hyperfine field of +6.4 T, counted as positive along the crystal's net spin moment.", "By Löwdin's projections in the DFT code, Ir's d orbitals hold 8.10 electrons, and dxy + dx²−y² − (dxz + dyz)/2 − dz² is −0.03, with z along the axis of Vzz. These counts move charge from anions to cations, so they compare only between sites with like neighbours, and to about 0.03 electron. A positive imbalance makes Vzz more positive, but uneven p orbitals, which aren't counted, often outweigh it.", "The isomer shift is against Ir metal, from the density at the nucleus by a straight line that is fitted to the measured shifts of 7 sites. So few sites make the known error itself unsure, and five of them are complex ions, which we calculated in salts of our own choice.", "The remaining notes are on the crystal's structure and ground state.", "The magnetic order is undecided, since the lowest states are too close to rank with confidence."]}, "run_times": {"this_property": ["r²SCAN single point with electric field gradients (11 atoms, 960 k-points, spin-polarised): 2.8 min on 16 vCPUs (Intel Xeon).", "r²SCAN single point with electric field gradients on a coarser k-mesh as a check (11 atoms, 432 k-points, spin-polarised): 2.5 min on 16 vCPUs (Intel Xeon).", "r²SCAN single point (11 atoms, 432 k-points, spin-polarised): 54 s on 16 vCPUs (AMD EPYC).", "Together these used 99 vCPU-minutes."]}}